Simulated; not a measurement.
{"step": "NiCl2* + Al* → AlCl* + NiCl*", "face": "Ni(111)", "about": "Part of a network of reactions for the thermal atomic layer deposition of Ni on itself. The slab was cut from the crystal at rev-vdW-DF2's lattice (a = 3.497 Å), and is 6.1 Å thick, with its lowest 50% of atoms held. It's a magnet in rev-vdW-DF2, with up to 0.7 μB on an atom, and the learned potentials that proposed its structures take no spin. In rev-vdW-DF2's tests of this slab with Cl, CO and an adatom, a finer k-mesh than the energies' moved an energy of adsorption by up to 0.01 eV (0.8%), a wider cell (where the site was the same) by 0.007 eV (0.4%), and more held layers by 0.01 eV (0.6%), where the percentages are of those energies' mean size. r²SCAN+rVV10 makes the clean slab a stronger magnet than rev-vdW-DF2 does (0.81 μB an atom against 0.65), and can stand apart on it: counted from CH₄ and H₂, it puts a C atom 0.48 eV higher, against at most 0.13 on the pure metals without spin.", "method": "Plane-wave PAW DFT in our DFT code. rev-vdW-DF2 made the structures and vibrations, from starts that learned potentials proposed, and r²SCAN+rVV10, optB88-vdW and RPBE are single points on those structures. optB88-vdW is close kin to rev-vdW-DF2, so their agreement shows little, and RPBE has no dispersion, so it binds large fragments too weakly. A star marks what is adsorbed. Each fragment is alone in its cell on a clean face, where a film that grows is crowded and rough. Energies are electronic, with no zero-point energy unless they say so. The slab is Ni64, with its lowest 32 atoms held, in a cell of 0.85 nm² by 22.5 Å, with a dipole correction. Its k-mesh is 2×2 shifted for structures and 3×3 shifted for energies, which are extrapolated from a Gaussian smearing of 0.2 eV. Each energy had a search for lower electronic states. rev-vdW-DF2's also tested for a magnet, and the other methods have spin only where it found one. Wavenumbers are with the slab held still, so by the reduced mass the stretch of a bond to one of its atoms is too low, by up to about half where that atom is much the lighter. Reactants and products are each at their lowest found, and apart, from runs that aren't among those timed here. For a metal complex that any cycle doses, a whole silane, H2, O2, O3 and N2O, that is only among the forms in which it lands from the gas. Atoms count as bonded within 1.22 times the sum of their covalent radii plus 0.1 Å, and hollows of different stacking aren't told apart.", "search": "The learned potential PET-MAD began 36 scans and 80 guesses with the bonds half made, and refined the lowest, which it also tried at 24 other places. Another learned potential climbed from 32 copies of the lowest tops. DFT tried 3 of the lowest paths, and a lower one may exist. Moves between sites and conformers are taken to be faster than the step. One calculator jumped between all these structures, which is the likely cause of any warning on its trajectory's energy.", "known_errors": ["Against 15 barriers of small molecules on Ru, Rh, Ir and NiAl, derived from measurements (three are those of functionals that match molecular beams, one of them RPBE), the mean absolute error was 0.41 eV (46% of the mean size) in rev-vdW-DF2, 0.50 (55%) in r²SCAN+rVV10, 0.35 (39%) in optB88-vdW and 0.16 (18%) in RPBE. On average rev-vdW-DF2 put the 7 from the gas 0.56 eV (77%) too low, the 5 splittings on the surface 0.29 eV (31%) too low and the 3 recombinations 0.28 eV (22%) too high. In rev-vdW-DF2, 29 differences between them of over 0.2 eV (0.87 on average) were 58% off, and 86% had the right sign. So rev-vdW-DF2 missed our pass mark (0.2 eV and 25%, with differences under 50% off and 85% right in sign). RPBE met it. Trends between faces are barely tested. No measured case had a halogen, a precursor or a large ligand, or was on Mo or a silicide.", "In all 26 whole reactions that were checked against tabulated enthalpies (of metal halides, carbonyls and RuO₄), all four methods put the way from the gaseous precursor to the film too far uphill, by a mean 1.6 to 1.9 eV a molecule (47% to 57% of the mean size). Their spread doesn't show this error, and how it's shared among the steps is unknown.", "A random 162 steps were searched again on PET-MAD alone, about three times as hard and from another seed. In rev-vdW-DF2 its top was over 0.1 eV lower (about 14% of a typical barrier) in 24, and that much higher in 11. Only 10 of the lower ones were converged saddles that lead to the products, and those were at most 0.5 eV lower.", "As a test of the program alone, VASP made r²SCAN+rVV10 single points on the same structures for 1099 steps of smaller fragments without spin. Its barriers differed from our DFT code's by a mean 0.004 eV (0.6% of their mean size), and by at most 0.03."], "outcome": "The top is a saddle that was converged on DFT's forces, with a negative curvature along its mode. DFT relaxations from its two sides gave the structures before and after it. Those could stop at 0.05 eV/Å, so either may be a shelf and no true minimum. It's the highest point of a path of several stages, not all of which DFT followed.", "top_above_the_reactants_eV": {"rev-vdW-DF2": -0.14, "r²SCAN+rVV10": -0.1, "optB88-vdW": -0.14, "RPBE": -0.28, "range": "0.18 eV, 109% of their mean size (0.04 eV without RPBE)"}, "reaction_energy_eV": {"rev-vdW-DF2": -0.39, "r²SCAN+rVV10": -0.39, "optB88-vdW": -0.45, "RPBE": -0.89, "range": "0.50 eV, 94% of their mean size (0.06 eV without RPBE)", "signs": "agree"}, "rates": {"about": "By transition-state theory, at kT/h over the highest in free energy of the top and the two sides, with no tunnelling, diffusion or count of equivalent paths. Where two fragments meet, a constant is per site, and is to be multiplied by both coverages. The adsorbate's atoms vibrate harmonically on a rigid slab, with imaginary modes and those under 50 cm⁻¹ raised to that, which understates the entropy of what is loosely bound.", "°C": [200, 300, 400], "forward": {"rev-vdW-DF2_zero_point_change_to_the_top_eV": 0.0, "rev-vdW-DF2_prefactor_over_the_top_at_300_°C_per_s": "2.4e+12", "log10_rate_constant_per_s": {"rev-vdW-DF2": [13.0, 13.1, 13.1], "r²SCAN+rVV10": [13.0, 13.1, 13.1], "optB88-vdW": [13.0, 13.1, 13.1], "RPBE": [13.0, 13.1, 13.1], "range": [0.0, 0.0, 0.0], "range_without_RPBE": [0.0, 0.0, 0.0]}}, "backward": {"rev-vdW-DF2_zero_point_change_to_the_top_eV": -0.01, "rev-vdW-DF2_prefactor_over_the_top_at_300_°C_per_s": "8.9e+11", "log10_rate_constant_per_s": {"rev-vdW-DF2": [8.4, 9.2, 9.8], "r²SCAN+rVV10": [8.4, 9.2, 9.8], "optB88-vdW": [7.9, 8.8, 9.4], "RPBE": [3.1, 4.9, 6.1], "range": [5.3, 4.3, 3.7], "range_without_RPBE": [0.5, 0.4, 0.4]}}}, "in_rev-vdW-DF2": {"apart": {"NiCl2*": "Ni to 3 Ni; Cl to 2 Ni; Cl to 1 Ni", "Al*": "Al to 3 Ni", "AlCl*": "Al to 3 Ni", "NiCl*": "Ni to 3 Ni; Cl to 1 Ni"}, "along_the_path": {"before": {"eV_against_the_top_on_the_structures_mesh": -0.15, "parting_Ni1–Cl3_Å": 2.23, "forming_Cl3–Al4_Å": 3.84, "bonded": "Ni to 3 Ni; Cl to 1 Ni; Cl to 2 Ni; Al to 3 Ni"}, "top": {"eV_against_the_top_on_the_structures_mesh": 0.0, "parting_Ni1–Cl3_Å": 2.19, "forming_Cl3–Al4_Å": 2.44, "bonded": "Ni to 2 Ni; Cl to 1 Ni (×2); Al to 3 Ni"}, "after": {"eV_against_the_top_on_the_structures_mesh": -0.51, "parting_Ni1–Cl3_Å": 2.37, "forming_Cl3–Al4_Å": 2.19, "bonded": "Ni to 3 Ni; Cl to 2 Ni; Al to 3 Ni"}}, "at_the_top": {"bonds_to_the_slab_Å": {"Ni1–Ni(s)": [2.44, 2.44], "Cl2–Ni(s)": [2.25], "Cl3–Ni(s)": [2.61], "Al4–Ni(s)": [2.31, 2.35, 2.44]}, "own_bonds_Å": {"Ni1–Cl2": 2.14, "Ni1–Cl3": 2.19, "Ni1–Al4": 2.46, "Cl3–Al4": 2.44}, "bader_charge_e": 0.48, "bader_charges_e": {"Ni1": 0.19, "Cl2": -0.47, "Cl3": -0.63, "Al4": 1.39}, "work_function_eV": {"clean": 5.33, "with_it": 4.97}, "d_band_centre_of_the_bonded_atoms_when_clean_eV": -1.46, "moment_of_the_cell_μB": {"clean": 41.45, "with_it": 40.94}, "largest_move_of_a_slab_atom_Å": 0.14, "wavenumbers_cm-1": "60i 32 46 72 122 136 168 193 222 256 294 345", "structure_Å": "Ni1 0.00 0.00 2.05; Cl2 1.70 -1.26 2.37; Cl3 -1.67 1.24 2.73; Al4 0.25 2.43 1.83; Ni(s) -0.76 -1.06 -0.01; Ni(s) 0.53 1.09 -0.07; Ni(s) 1.74 -1.04 0.14; Ni(s) -1.96 1.12 0.13; Ni(s) -0.76 3.31 -0.05; Ni(s) 1.73 3.26 0.08"}}, "notes": ["In rev-vdW-DF2, r²SCAN+rVV10, optB88-vdW, RPBE the top lies below the reactants or the products, so the barrier is only the rise to the higher of those."], "notes_on_the_results": {"doubts": ["The minimum just before the top, with the reactants side by side, lies 0.30 eV below them apart, so the barrier from there is that much higher."]}, "run_times": ["a search for a fragment's poses with the learned potential PET-MAD (67 atoms): 439 s on 16 vCPUs (AMD EPYC).", "a search for a step's saddles with the learned potential PET-MAD (68 atoms): 2,110 s on 16 vCPUs (AMD EPYC).", "rev-vdW-DF2 search for a saddle and its ends in our DFT code, with the learned potential PET-MAD choosing the steps (68 atoms): 1,810 s on 16 vCPUs (Intel Xeon).", "rev-vdW-DF2 relaxation of a slab in our DFT code (64 atoms): 78 s on 16 vCPUs (AMD EPYC).", "rev-vdW-DF2 single point on a slab in our DFT code, with a search for lower electronic states, 3 runs (64 to 68 atoms): 145 to 355 s each on 16 vCPUs (AMD EPYC, Intel Xeon).", "r²SCAN+rVV10 single point on a slab in our DFT code, with a search for lower electronic states, 2 runs (64 to 68 atoms): 433 to 550 s each on 16 vCPUs (AMD EPYC, Intel Xeon).", "optB88-vdW single point on a slab in our DFT code, with a search for lower electronic states, 2 runs (64 to 68 atoms): 158 to 494 s each on 16 vCPUs (AMD EPYC, Intel Xeon).", "RPBE single point on a slab in our DFT code, with a search for lower electronic states, 2 runs (64 to 68 atoms): 137 to 316 s each on 16 vCPUs (AMD EPYC, Intel Xeon).", "searches for saddles and their ends with a learned potential, and not DFT (68 atoms): 20 s on one shared H100.", "rev-vdW-DF2 force constants of an adsorbate by finite differences in our DFT code (68 atoms): 1,825 s on 16 vCPUs (Intel Xeon)."]}